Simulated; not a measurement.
{"formula": "PtAs2", "space_group": "Pa-3", "property": "point defect", "of": {"defect": "P on As's site"}, "method": {"name": "r²SCAN supercell at one k-point, searched from several starting structures in PBEsol, corrected for its size, and set against HSE06's band edges", "program": "VASP 6.6.1, with our DFT code for the band edges and the permittivity, and pydefect 0.10.1 for the correction", "known_error": "This sort of defect wasn't checked systematically, but donors' levels deeper than 0.1 eV were 0.4 eV from measured ones on average, and anion vacancies' 0.6 eV; formation energies were 0.5 eV off for Schottky and Frenkel pairs, nearly all in halides, and a like calculation of neutral oxygen vacancies was 0.8 eV off."}, "notes": ["An electron that might trap itself beside it wasn't sought. Only the nearest neighbours are listed, so longer bonds may be left out."], "caution": "The crystal's structure or ground state is in some doubt; see the notes after the results.", "values": {"host_band_gap_eV": 0.61, "stable_charges": [0], "transition_levels": [], "formation_energy_with_fermi_level_at_valence_band_top_eV": {"0": 0.17}, "formation_energy_with_fermi_level_in_mid_gap_eV": 0.17, "growth_for_these_energies": {"favours_the_defect": "most", "chemical_potentials_from_elements_at_0_K_eV": {"P": -1.1, "As": -0.8}, "in_equilibrium_with": ["solid PtP₂ from the Materials Project"]}}, "structure": {"cell": {"a": 6.009}, "sites": [["Pt", "4a", 0, 0, 0], ["As", "8c", 0.384, 0.384, 0.384]], "relaxed_in": "r²SCAN", "starting_structure": "a measured one from the Crystallography Open Database"}, "ground_state": {"method": "r²SCAN", "program": "our DFT code", "energy_above_hull_meV_per_atom": 0, "magnetic_order": "none"}, "notes_on_the_results": {"notes": ["Charges from +2 to −2 were calculated, in a supercell of 48 atoms whose images lie 10.4 Å apart. There, at one mean-value k-point, away from Γ, VASP relaxed 15 defect structures with PBEsol, and then, with r²SCAN, the best at each charge that the defect held. A relaxation stops, often at its first step in the second functional, once it is predicted to gain under 4 meV more in the first or 8 meV in the second, and that gain is counted. One that runs out of steps may have up to 50 meV left. The size correction (after Kumagai and Oba) uses a static permittivity of 27.", "Aligned by the mean electrostatic potential, HSE06's valence-band top lies 0.13 eV below r²SCAN's, and its conduction-band bottom 0.13 eV above r²SCAN's, whose gap is 0.35 eV with the supercell's settings. These values leave out spin–orbit coupling, which widens the ground state's gap by 0.02 eV. Unless it is said below, a deep level stays put while those edges move, so its depth changes by that edge's shift.", "The defect is neutral at every Fermi level, with no level in the gap.", "At a charge of 0, it has 1 As at 2.35 Å and 3 Pt at 2.45 Å, where As had 1 As at 2.42 Å and 3 Pt at 2.51 Å.", "The remaining notes are on the crystal's structure and ground state.", "In r²SCAN, a gap as narrow as this crystal's is often half the real one, or less."]}, "run_times": {"this_property": ["Our DFT code, r²SCAN single point (12 atoms, 54 k-points): 7 s on 4 vCPUs (AMD EPYC).", "Our DFT code, HSE06 single point with band energies (12 atoms, 5×5×5 k-mesh, bands at 3 k-points): 2.0 min on 16 vCPUs (AMD EPYC).", "Our DFT code, r²SCAN single point with band energies (12 atoms, 5×5×5 k-mesh, bands at 4 k-points): 7 s on 4 vCPUs (AMD EPYC).", "Our DFT code, r²SCAN DFPT Γ-point phonons, permittivity and Born charges with their ground state (12 atoms, 5×5×5 k-mesh, further k-points of its own for the field's response): 61 s on 16 vCPUs (Intel Xeon).", "pydefect, finite-size charge corrections, 12 runs: 2 s each on 4 vCPUs (AMD EPYC), summing to 24 s.", "Its runs, timed or not, include those on the perfect crystal, and any on an element, but not those behind its hull of competing phases."]}}